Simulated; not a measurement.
{"formula": "Sr2AuAs", "space_group": "R-3m", "property": "relaxed structure and formation energy", "method": {"name": "r²SCAN+rVV10", "program": "our DFT code"}, "notes": ["A learned potential took the relaxation's first steps, and DFT finished it. No distortion of lower symmetry was looked for, except any that an order of spins or orbitals brings, so the crystal may be unstable against one.", "The values with spin–orbit coupling rest on a further run, with no atom moved. All the others leave it out. In our tests on six compounds, our DFT code and VASP differed by 0.01 eV per atom on average in the coupling's effect on the formation energy.", "The hull is built from a list of measured and predicted phases of these elements, in the same method. Most of those were relaxed by a learned potential and then loosely by DFT, which in a few left the potential's cell as it was.", "In our tests the cohesive energies of 22 transition metals missed by 0.4 eV per atom on average, and a compound carries its elements' errors in proportion.", "The formation energy is relative to fcc Sr (ferromagnetic in r²SCAN+rVV10, unlike the real metal; the moments lower that metal by about 8 meV per Sr atom), fcc Au and grey As.", "With spin–orbit coupling a gap in r²SCAN+rVV10 is usually too narrow, so it needn't be nearer the real one than the gap without."], "caution": "Some of these results are doubtful; see the notes after them.", "values": {"formation_energy_eV_per_atom": -1.032, "energy_above_hull_meV_per_atom": 107, "cohesive_energy_eV_per_atom": 3.72, "band_gap_eV": 0.37, "gap_is_direct": false, "least_direct_gap_eV": 0.6, "density_g_per_cm3": 5.86, "volume_Å3_per_atom": 31.65, "magnetic_order": "none", "formation_energy_with_spin_orbit_eV_per_atom": -1.005, "band_gap_with_spin_orbit_eV": 0.26, "least_direct_gap_with_spin_orbit_eV": 0.51, "dimensions_of_bonding": 3, "is_polar": false, "nearest_neighbours_Å": {"Sr–As": 3.08, "Sr–Au": 3.26}, "neighbours": {"Sr": "3 As at 3.08 Å and 3 Au at 3.26 Å", "Au": "6 Sr at 3.26 Å [octahedron]", "As": "6 Sr at 3.08 Å [AsSr₆ octahedron, angles 83 to 97°]"}, "lowest_mixture_of_other_formulas": [{"formula": "Sr8AuAs5", "space_group": "I-4", "share_of_atoms": 0.7, "formation_energy_eV_per_atom": -1.305, "structure_is_from": "Alexandria"}, {"formula": "SrAu2", "space_group": "Imma", "share_of_atoms": 0.3, "formation_energy_eV_per_atom": -0.754, "structure_is_from": "the Materials Project"}], "energy_above_that_mixture_meV_per_atom": 107}, "structure": {"cell": {"a": 4.623, "c": 20.52}, "sites": [["Sr", "6c", 0, 0, 0.2417], ["Au", "3a", 0, 0, 0], ["As", "3b", 0, 0, 0.5]], "relaxed_in": "r²SCAN+rVV10", "before_relaxation": {"source": "a calculated one from the Alexandria database", "space_group": "R-3m", "cell": {"a": 4.644, "c": 21.292}, "sites": [["Sr", "6c", 0, 0, 0.2403], ["Au", "3a", 0, 0, 0], ["As", "3b", 0, 0, 0.5]]}}, "notes_on_the_results": {"notes": ["With a gap as narrow as this crystal's, r²SCAN+rVV10 can put the wrong valley lowest, as it does in Ge.", "Through its 3 As, Sr shares edges with 3 Sr, and corners with 9 Sr (Sr–As–Sr 97 to 180°). That count leaves out Au.", "Another structure of this formula, one from the Materials Project in space group Fm-3m, lies 70 meV per atom below the crystal. That structure has a formation energy of −1.102 eV per atom and 27.0 Å³ per atom, and is listed with 4 atoms in its primitive cell. On its own mesh of k-points, that structure's gap is 0.9 eV in r²SCAN+rVV10 (a full calculation, which looks between those k-points, may find it up to 1 eV narrower, or closed).", "No moments survive from a start with parallel spins.", "The band gap is indirect, from the zone-boundary point k = (0, 0, 1.5) to the zone-boundary point k = (0.5, 0, 0.5). The least direct gap lies at the zone-boundary point k = (0.5, 0, 0.5). Here k is in the reciprocal axes of the conventional cell.", "In r²SCAN+rVV10, a gap as narrow as this crystal's is often half the real one, or less."], "on_the_method": {"known_error": "On compounds with a large volume per atom in our tests, it missed measured formation enthalpies by 0.06 eV per atom and volumes by 1.7% on average. Its competing phases and elements may have used any of our builds. Put on one zero, their energies agreed within 0.13 meV per atom in nine of ten, but about one magnetic run in fifty ended in another state."}}, "run_times": {"relaxation_and_ground_state": ["The learned potential PET-MAD, first guess at the structure, which DFT may not use (4 atoms): 11 s on 4 vCPUs (Intel Xeon).", "Our DFT code, r²SCAN+rVV10 single point, 4 runs (4 atoms): from 6 s (108 k-points, spin-polarised) to 10 s (392 k-points) on 4 vCPUs (Intel Xeon), summing to 31 s.", "Our DFT code, r²SCAN+rVV10 relaxation (4 atoms, 196 k-points, 5 steps): 9 s on 4 vCPUs (Intel Xeon).", "Our DFT code, r²SCAN+rVV10 single point with band energies, 2 runs (4 atoms, 196 k-points): 6 s (bands at 8 k-points) and 11 s (bands at 100 k-points) on 4 vCPUs (Intel Xeon).", "Our DFT code, r²SCAN+rVV10+SOC single point with band energies (4 atoms, 108 k-points, bands at 10 k-points): 11 s on 4 vCPUs (Intel Xeon).", "Our DFT code, r²SCAN+rVV10+SOC single point with band energies (4 atoms, 108 k-points, with a search for the band edges over many further k-points): 9 s on 16 vCPUs (Intel Xeon).", "Together these used 7.7 vCPU-minutes."]}}